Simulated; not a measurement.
{"formula": "CsAg2CeF8", "space_group": "I422", "property": "plasma frequency and Fermi velocity", "method": {"name": "r²SCAN", "program": "The DFT code and BoltzTraP2 26.3.1", "known_error": "In our tests on 28 metals, its plasma frequencies missed the measured ones by 13% in the median and were mostly too high, most of all in the magnets Fe and FeSn, at 1.7 and 2.6 times the measured."}, "notes": ["BoltzTraP2 interpolated the bands from 288 irreducible k-points. The sums over the Fermi surface are at 300 K, without spin–orbit coupling. The plasma frequency is Drude's, unscreened. All electrons are taken to have one mean free path λ, which isn't calculated. Correlations that make electrons heavier are left out.", "These are the figures of the magnetic order that is given, and can change much with that order.", "Where Ce's 4f states lie at the Fermi level, their correlation can make the real velocity and plasma frequency far lower.", "The remaining notes are on the crystal's structure and ground state.", "r²SCAN leaves the 4f electron of trivalent Ce at the Fermi level, which can make an insulator a metal. A partly filled 4f shell has several states in r²SCAN, and a calculation can end in one that is up to 0.1 eV per atom above the lowest.", "Without a U, r²SCAN can turn an insulating oxide or halide with moments into a metal.", "r²SCAN can give a metal moments that are too large, or that the real one lacks, and can choose the wrong order."], "caution": "The crystal's structure or ground state is in some doubt; see the notes after the results.", "structure": {"cell": {"a": 6.237, "c": 10.766}, "sites": [["Cs", "2a", 0, 0, 0], ["Ag", "4d", 0, 0.5, 0.25], ["Ce", "2b", 0, 0, 0.5], ["F", "16k", 0.1345, 0.2739, 0.6167]], "relaxed_in": "r²SCAN", "starting_structure": "a calculated one, made by putting other elements into a structure from the Materials Project or the Crystallography Open Database and relaxing it with the learned potential PET-OMat"}, "values": {"plasma_frequency_eV": 0.44, "rms_fermi_velocity_1e5_m_per_s": 0.37, "resistivity_times_mean_free_path_1e-16_ohm_m2": 104, "lowest_plasma_frequency_eV": 0.4, "highest_plasma_frequency_eV": 0.45, "resistivity_times_mean_free_path_along_best_axis_1e-16_ohm_m2": 97.5, "resistivity_times_mean_free_path_along_worst_axis_1e-16_ohm_m2": 122, "spin_polarisation_of_current_percent": -100}, "ground_state": {"method": "r²SCAN", "program": "dft", "energy_above_hull_meV_per_atom": 46, "magnetic_order": "ferromagnetic", "kind_of_order_is_decided_in_this_method": false}, "notes_on_the_results": {"notes": ["The plasma frequency is 0.45 eV in the ab plane and 0.40 along c, with a root mean square of 0.44.", "The resistivity times λ is 97.5 × 10⁻¹⁶ Ω m² in the ab plane and 122 along c, with a harmonic mean of 104.", "The mean plasma frequency is 0.00 eV for the majority spin and 0.44 eV for the minority spin, which add in squares. In these sums the two spins have 0.00 and 0.92 states per eV and atom. With one relaxation time, the current's spin polarisation is 100%, in favour of the minority spin.", "The remaining notes are on the crystal's structure and ground state.", "The magnetic order is undecided, since the lowest states are too close to rank with confidence.", "The ground state's Fermi level lies about 0.1 eV above a gap of about 0.5 eV, with 1 electron between them for every 12 atoms, and about 0.1 eV below a gap of about 0.7 eV, with 1 hole between them for every 12 atoms."]}, "run_times": {"this_property": ["r²SCAN single point with band energies, 5 runs (12 atoms, 432 k-points, spin-polarised): from 30 s (bands at 100 k-points) to 1.9 min (bands at 320 k-points) on 16 vCPUs (Intel Xeon), summing to 6.0 min.", "BoltzTraP2, band interpolation and Boltzmann transport, 3 runs (12 atoms, 2 bands): from 2 s (50 irreducible k-points) to 3 s (100 irreducible k-points) on 4 vCPUs (AMD EPYC), summing to 7 s.", "Together these used 96 vCPU-minutes."]}}